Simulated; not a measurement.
{"formula": "CaB4O7", "space_group": "Pmn2_1", "property": "point defect", "of": {"defect": "Cl on O's site", "site": ["O", "2a", 0, 0.7831, 0.6033]}, "method": {"name": "r²SCAN supercell at one k-point, searched from several starting structures in PBEsol, corrected for its size, and set against HSE06's band edges", "program": "VASP 6.6.1, with our DFT code for the band edges and the permittivity, and pydefect 0.10.1 for the correction"}, "notes": ["A charge more negative than −1 would be unusual for this defect, and isn't counted. Its last electrons may be trapped on the host's atoms beside it. Whether a charge more negative than −1 is stable isn't known, since that turns on an energy that this method can't give.", "The remaining notes are on the crystal's structure and ground state.", "A real form can lie above another if it is made at high pressure or temperature. DFT can also misrank two forms, as r²SCAN puts rutile above anatase, and hcp Co above bcc.", "The gap in r²SCAN is typically 20 to 30% too narrow, by our tests."], "caution": "Some of these results are doubtful; see the notes after them.", "structure": {"cell": {"a": 10.583, "b": 4.367, "c": 4.192}, "sites": [["Ca", "2a", 0, 0.1955, 0], ["B", "4b", 0.1206, 0.6731, 0.4933], ["B", "4b", 0.2493, 0.8218, 0.0164], ["O", "2a", 0, 0.7831, 0.6033], ["O", "4b", 0.1336, 0.7229, 0.1529], ["O", "4b", 0.1378, 0.3522, 0.5704], ["O", "4b", 0.2251, 0.8629, 0.6571]], "relaxed_in": "r²SCAN", "starting_structure": "a calculated one from the Materials Project"}, "values": {"host_band_gap_eV": 8.59, "stable_charges": [1, -1], "further_charges_may_be_stable": true, "transition_levels": [{"charges": "+1/-1", "above_valence_band_eV": 5.58, "below_conduction_band_eV": 3.01}], "formation_energy_with_fermi_level_at_valence_band_top_eV": {"+1": -0.34, "-1": 10.82}, "formation_energy_with_fermi_level_in_mid_gap_eV": 3.96, "growth_for_these_energies": {"favours_the_defect": "most", "chemical_potentials_from_elements_at_0_K_eV": {"Cl": -2.55, "O": -4.17}, "in_equilibrium_with": ["solid Ca₂B₆O₁₁ from the Materials Project", "solid CaB₆O₁₀ from the Materials Project", "solid B₆O from the Materials Project", "solid Ca₂B₅O₉Cl from the Materials Project"]}}, "ground_state": {"method": "r²SCAN", "program": "our DFT code", "energy_above_hull_meV_per_atom": 6, "magnetic_order": "none"}, "notes_on_the_results": {"notes": ["Charges from +1 to −3 were calculated, in a supercell of 120 atoms whose images lie 9.5 Å apart. There, at one mean-value k-point, away from Γ, VASP relaxed 19 defect structures with PBEsol, and then, with r²SCAN, the best at each charge that the defect held. A relaxation stops, often at its first step in the second functional, once it is predicted to gain under 4 meV more in the first or 8 meV in the second, and that gain is counted. One that runs out of steps may have up to 50 meV left. The size correction (after Kumagai and Oba) uses a static permittivity of 9.9 to 13.5 by axis. Of three sites it is on the one that is lowest at a charge of +1, by 0.16 and 1.31 eV in PBEsol. Its other charges were started only there, and on another site its levels may differ. Of the four sites that O has, only three were calculated.", "Aligned by the mean electrostatic potential, HSE06's valence-band top lies 0.89 eV below r²SCAN's, and its conduction-band bottom 0.56 eV above r²SCAN's, whose gap is 7.13 eV with the supercell's settings. Unless it is said below, a deep level stays put while those edges move, so its depth changes by that edge's shift.", "The level (+1/−1) takes more than one electron at once (negative U), and there the charge 0 lies 1.61 eV higher.", "At a charge of +1, it has 2 B at 1.90 Å and 1 Ca at 2.68 Å, where O had 2 B at 1.44 Å and 1 Ca at 2.45 Å, and lies 0.3 Å off the site. At a charge of −1, it has 2 B at 1.97 Å and 1 Ca at 2.60 Å, where O had 2 B at 1.44 Å and 1 Ca at 2.45 Å, and lies 0.4 Å off the site, and 2 B atoms have moved 0.9 Å off their sites. At a charge of −2, with one unpaired electron and 71% of the atoms' spin on one B and one Ca, it has 2 B at 1.92 to 2.42 Å and 1 Ca at 2.52 Å, where O had 2 B at 1.44 Å and 1 Ca at 2.45 Å, and lies 0.4 Å off the site, and one B atom has moved 1.3 Å off its site. At a charge of −3, it has 3 Ca at 2.37 to 2.83 Å, 2 B at 2.52 Å and 8 O at 2.56 to 2.84 Å, where O had 2 B at 1.44 Å, 6 O at 2.37 to 2.72 Å and 1 Ca at 2.45 Å, and lies 0.7 Å off the site, and 2 B atoms have moved 1.2 Å off their sites.", "These energies put the crystal 2 meV per atom above its competing phases of other formulas, which is within the functional's error, so it is taken as level with them, which narrows the chemical potentials' range or fixes them.", "The following capture's numbers are only for information, and aren't settled, since the energy of one of its two charges isn't. At a charge of −2 the defect can capture a hole from the valence-band top, which frees 7.15 eV. The atoms then move, by 3.1 amu^½ Å in mass-weighted distance, and give 1.96 eV to phonons, so the emission peaks at 5.19 eV. Of that relaxation, 0.49 eV is the correction for the cell's size, mostly for the ions' polarisation beyond it. The motion and its forces are only those within the cell. By the forces that set off that motion, the phonons' mean energy is 98 meV, and so the Huang–Rhys factor is 20. That makes the band 1.03 eV wide at half its height in the cold, and 1.05 eV at 300 K. The two states' parabolas cross 3.4 eV up, which is the classical barrier to capture without light. Any error in HSE06's gap passes into these energies.", "These numbers aren't settled, and are only for information. With the Fermi level at the valence-band top, the formation energy came out at 17.97 eV at a charge of −2 and 26.06 eV at −3. Counted from the valence-band top, the runs put the level (−1/−2) at 7.15 eV and the level (−2/−3) at 8.09 eV.", "With the Fermi level at the valence-band top, the formation energy is 6.85 eV at a charge of 0. By these runs that charge is never stable.", "Cl₂ and O₂ are taken as no richer than at 1000 K and 1 bar, and all else is at 0 K. With the Fermi level less than 0.34 eV above the valence-band top its energy is below zero, so it would form until it had pushed the Fermi level back. The supercell's shape and volume were held, and the strain around this Cl reaches its images, so the formation energies may be too high or too low.", "Only the nearest neighbours are listed, so longer bonds may be left out. HSE06 often makes so wide a gap too narrow, by a few tenths of an eV or, in the widest, by over 2 eV, so levels may lie further from one edge or both than is given, and one just inside the true gap may be missed. The edges' error also passes into the formation energies of charged states, and of those with a shallow or localised carrier.", "The remaining notes are on the crystal's structure and ground state.", "The crystal lies 6 meV per atom above another structure of this formula, one from the Materials Project in space group P2_1/c."], "on_the_method": {"known_error": "Twenty donors' levels were 0.15 eV from measured ones on average, but the seven deeper than 0.1 eV were 0.4 off and the worst 1.4; formation energies were 0.5 eV off for Schottky and Frenkel pairs, nearly all in halides, and a like calculation of neutral oxygen vacancies was 0.8 eV off."}}, "run_times": {"this_property": ["Our DFT code, r²SCAN single point (24 atoms, 60 k-points): 12 s on 4 vCPUs (AMD EPYC).", "Our DFT code, HSE06 single point with band energies (24 atoms, 36 k-points, bands at 2 k-points): 41 s on 16 vCPUs (AMD EPYC).", "Our DFT code, r²SCAN single point with band energies (24 atoms, 147 k-points, bands at 4 k-points): 20 s on 4 vCPUs (AMD EPYC).", "Our DFT code, r²SCAN DFPT Γ-point phonons, permittivity and Born charges with their ground state (24 atoms, 60 k-points, further k-points of its own for the field's response): 46 s on 16 vCPUs (AMD EPYC).", "pydefect, finite-size charge corrections, 22 runs: 2 to 3 s each on 4 vCPUs (AMD EPYC), summing to 48 s.", "Its runs, timed or not, include those on the perfect crystal, and any on an element, but not those behind its hull of competing phases."]}}